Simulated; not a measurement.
{"formula": "SrGeTeO6", "space_group": "P312", "property": "point defect", "of": {"defect": "Al on Ge's site"}, "method": {"name": "HSE06 supercell at one k-point, with the atoms held where r²SCAN left them after a search in PBEsol, and corrected for its size", "program": "VASP 6.6.1, with our DFT code for the band gap and the permittivities, and pydefect 0.10.1 for the correction", "known_error": "Only two deep acceptors' levels were checked, which were 0.06 and 0.13 eV deeper than measured; it binds localised holes less deeply than our study in r²SCAN, by up to 2 eV in the widest gaps."}, "notes": ["Charges from +3 to −1 were calculated, in a supercell of 72 atoms whose images lie 10.2 Å apart. There, at one mean-value k-point, away from Γ, VASP relaxed 16 defect structures with PBEsol, and then, with r²SCAN, the best at each charge that the defect held. A relaxation stops, often at its first step in the second functional, once it is predicted to gain under 4 meV more in the first or 8 meV in the second, and that gain is counted. One that runs out of steps may have up to 50 meV left. The size correction (after Kumagai and Oba) uses a static permittivity of 6.9 to 10.1 by axis.", "Only the nearest neighbours are listed, so longer bonds may be left out.", "The remaining notes are on the crystal's structure and ground state.", "The gap in r²SCAN is typically 20 to 30% too narrow, by our tests."], "caution": "Some of these results are doubtful; see the notes after them.", "values": {"host_band_gap_eV": 5.13, "stable_charges": [0, -1], "further_charges_may_be_stable": true, "transition_levels": [{"charges": "0/-1", "above_valence_band_eV": 1.22, "below_conduction_band_eV": 3.91}]}, "structure": {"cell": {"a": 5.079, "c": 5.442}, "sites": [["Sr", "1a", 0, 0, 0], ["Ge", "1d", "1/3", "2/3", 0.5], ["Te", "1f", "2/3", "1/3", 0.5], ["O", "6l", 0.004, 0.3823, 0.6977]], "relaxed_in": "r²SCAN", "starting_structure": "a measured one from the Crystallography Open Database"}, "ground_state": {"method": "r²SCAN", "program": "our DFT code", "energy_above_hull_meV_per_atom": 0, "magnetic_order": "none"}, "notes_on_the_results": {"notes": ["VASP then ran HSE06 on two of the defect's structures and on the perfect cell, with the atoms held. Those are the states that were stable in r²SCAN or might become so, and the hybrid hasn't tested any other charge. The valence-band top is the perfect cell's highest level, moved by r²SCAN's step from its k-point to the true top, and the gap of 5.1 eV is HSE06's by our DFT code. These values leave out spin–orbit coupling, which hardly changes the ground state's gap.", "As the Fermi level rises through the gap, the defect's charge goes from 0 to −1. (0/−1) lies 1.22 eV above the valence-band top and 3.91 eV below the conduction-band bottom. No positive state was found to be stable in the gap (but no starting structure put a second hole into the first one's distortion).", "Counting from the valence-band top, the study from r²SCAN's energies, in the same gap, has (0/−1) at 1.89 eV. That study's energy at a charge of 0 isn't plain r²SCAN's, whose self-interaction tends to spread a carrier. The trapped hole's energy is taken from its orbital, as calculated in the same structure without that carrier.", "At a charge of −1, it has 6 O at 1.91 Å, where Ge had 6 O at 1.90 Å. At a charge of 0, with one unpaired electron and 92% of the atoms' spin on two O, it has 6 O at 1.86 to 1.94 Å, where Ge had 6 O at 1.90 Å.", "With self-interaction taken out, the study in r²SCAN traps a hole 1.89 eV from the valence-band top, at a charge of 0. Methods can differ by half an eV or more on such a carrier, even on one structure.", "HSE06 often makes so wide a gap too narrow, by a few tenths of an eV or, in the widest, by over 2 eV, so levels may lie further from one edge or both than is given, and one just inside the true gap may be missed."]}, "run_times": {"this_property": ["Our DFT code, r²SCAN single point (9 atoms, 81 k-points): 11 s on 4 vCPUs (AMD EPYC).", "Our DFT code, HSE06 single point with band energies (9 atoms, 4×4×4 k-mesh, bands at 1 k-point): 19 s on 16 vCPUs (AMD EPYC).", "Our DFT code, r²SCAN single point with band energies (9 atoms, 6×6×6 k-mesh, bands at 4 k-points): 11 s on 4 vCPUs (AMD EPYC).", "Our DFT code, r²SCAN DFPT Γ-point phonons, permittivity and Born charges with their ground state (9 atoms, 81 k-points, further k-points of its own for the field's response): 14 s on 16 vCPUs (AMD EPYC).", "pydefect, finite-size charge corrections, 25 runs: 1 to 4 s each on 4 vCPUs, summing to 59 s.", "Its runs, timed or not, include those on the perfect crystal, and the semilocal search for the defect's structures."]}}